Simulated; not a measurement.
{"title": "Self-diffusion of Al in CuAl₂, by Al vacancies", "series": ["Guests in CuAl₂, on the Al site"], "method": "Plane-wave PAW DFT in our DFT code, in a neutral periodic cell of the ideal crystal, of fixed size, at 0 K, with no zero-point energy or spin–orbit coupling. The learned potential PET-MAD-S 1.6 proposed starting structures, and gives none of the values. r²SCAN relaxed them with quicker settings: a 2×2×2 k-mesh, a smearing of 0.2 eV, coarser grids, larger cores for a host's late metals, and plane waves that fade out around 390 eV. r²SCAN's energies are single points at those structures, on a 6×6×5 mesh (interpolated from a coarser one) with that cutoff at 450 eV and a search for lower electronic and magnetic states, and are extrapolated from a smearing of 0.1 eV to none. PBEsol, RPBE and optB86b-vdW gave single points on the coarse mesh, with spin only where r²SCAN has moments and with those structures stretched to each one's own lattice, and take r²SCAN's correction for the mesh.", "search": "The potential found 19 forms and tried 75 paths between them. r²SCAN then made 16 relaxations, screened the saddles that could matter by single points, and made 10 climbing-image elastic bands, from bent starts. No saddle's vibrations were calculated. The search allows one vacancy, within 5.6 Å of the guest, and at most one host atom on a wrong site, so it leaves out clusters of vacancies. This is diffusion through the perfect lattice, while in a real film grain boundaries are often much faster.", "definitions": "The guest is one marked atom of the host's. The migration barrier is the highest saddle of the lowest path found on which the guest can travel without end, over the defect's lowest form. The activation energy also has the cost of making the vacancy. A removed host atom goes to a reservoir at either of two limits. Each is where the host meets that pure element (face-centred cubic Cu; face-centred cubic Al) or, if that comes first, where the other element's vacancies cost nothing. Each method has its own limits, which are named as in r²SCAN. These are outer bounds, which ignore antisites, the host's other compounds and any that the guest would form. A relaxation volume is by how much the defect would swell the crystal at a fixed shape (which the bulk modulus also assumes), and directions are on the conventional cell's three axes.", "known_errors": "Against measurements, the main method's activation energies with equilibrium vacancies, taken at a pure element's chemical potential or midway between the two and not at these records' narrower limits, were 51% off on average (2.25 eV, and at worst 101% too high, for Mo in MoSi₂) for 10 cases in TiC, ZrC, NbC, NiAl, MoSi₂, TiSi₂, CoSi₂ and TiN, and 9 were too high. That misses our mark for the values. The other functionals erred alike. The cell's size and the search's limits explain a part. The rest, which wasn't tested, is probably that real samples are off stoichiometry, and diffuse by clusters of defects or along boundaries. So diffusion in a real film may be many decades faster. The barrier wasn't checked apart from the other terms. In tests, a final mesh 1.6 times as dense moved 9 barriers by 0.01 eV on average (0.4% of their size, and 0.03 eV at most), and 21 vacancies' formation energies by 0.03 eV on average (1.4% of their size, and 0.13 eV at most). Cells of twice the size moved 14 barriers by 0.09 eV on average (3.0% of their size, and 0.39 eV at most), and 12 vacancies' formation energies by 0.07 eV on average (2.3% of their size, and 0.29 eV at most). VASP in our DFT code's place moved 7 barriers by 0.01 eV on average (0.3% of their size, and 0.02 eV at most), and 4 vacancies' formation energies by 0.01 eV on average (0.3% of their size, and 0.02 eV at most). The search can miss a lower path or form. Of 53 routes that a test searched again, twice as hard and with other potentials, 4 ended with a saddle or a resting form over 0.1 eV lower, and 2 with one that much higher, by up to 23% of the barrier. ", "host": {"name": "CuAl₂", "structure": "the θ phase", "space_group": "I4/mcm (140)", "r²SCAN lattice constants, Å": [6.001, 6.001, 4.801], "r²SCAN bulk modulus, GPa": 114, "supercell": "96 sites, at least 12 Å from their images", "formation energy, eV per atom": {"r²SCAN": -0.16, "PBEsol": -0.17, "RPBE": -0.15, "optB86b-vdW": -0.16}, "r²SCAN mean Bader charges, e": {"Cu": -2.1, "Al": 1.06}, "r²SCAN chemical potentials, in eV from the pure elements'": {"Cu-rich": {"Cu": 0.0, "Al": -0.24}, "Al-rich": {"Cu": -0.48, "Al": 0.0}}}, "values": {"migration barrier, eV": {"r²SCAN": 0.56, "PBEsol": 0.54, "RPBE": 0.53, "optB86b-vdW": 0.51}, "vacancy's formation energy, eV": {"against pure Al": {"r²SCAN": 1.32, "PBEsol": 1.5, "RPBE": 1.3, "optB86b-vdW": 1.39}, "Cu-rich": {"r²SCAN": 1.09, "PBEsol": 1.24, "RPBE": 1.07, "optB86b-vdW": 1.16}, "Al-rich": {"r²SCAN": 1.32, "PBEsol": 1.5, "RPBE": 1.3, "optB86b-vdW": 1.39}}, "activation energy with equilibrium vacancies, eV": {"Cu-rich": {"r²SCAN": 1.64, "PBEsol": 1.78, "RPBE": 1.61, "optB86b-vdW": 1.66}, "Al-rich": {"r²SCAN": 1.88, "PBEsol": 2.04, "RPBE": 1.83, "optB86b-vdW": 1.9}}, "directions": "That barrier is for travel within the (1 1 0) plane or any equivalent. A vacancy that goes further than 5.6 Å from the guest wasn't tried, and might open more directions at that barrier.", "migration barrier in all three dimensions (an upper bound), eV": {"r²SCAN": 1.05, "PBEsol": 1.05, "RPBE": 0.9, "optB86b-vdW": 0.91}, "agreement": "r²SCAN, PBEsol, RPBE and optB86b-vdW put the migration barrier from 0.51 to 0.56 eV, a spread of 9% of r²SCAN's value."}, "rates": {"about": "Each is log₁₀ of a rate in s⁻¹, as ν exp(−E/kT) with that functional's energy. ν is 3.9 THz, the frequency in a sine-shaped well of the limiting hop's r²SCAN height, length and mass. That leaves out the entropy and the number of equivalent hops, which can add two or more decades, and an error of 0.1 eV is 0.75 decades at 400 °C.", "one vacancy's passages over the highest saddle": {"100 °C": {"r²SCAN": 5.1, "PBEsol": 5.3, "RPBE": 5.4, "optB86b-vdW": 5.8}, "400 °C": {"r²SCAN": 8.4, "PBEsol": 8.5, "RPBE": 8.6, "optB86b-vdW": 8.8}, "800 °C": {"r²SCAN": 10.0, "PBEsol": 10.0, "RPBE": 10.1, "optB86b-vdW": 10.2}}}, "the lowest form, in r²SCAN": {"form": "The guest is on a site of Al, 0.02 Å from its centre. Empty site: Al (4.8 Å from the guest).", "guest's nearest atoms' distances, Å": {"Cu": [2.55, 2.55, 2.56, 2.56], "Al": [2.7, 2.85, 2.86, 3.05, 3.06, 3.07, 3.07, 3.19, 3.19, 3.2, 3.23]}, "guest's Bader charge, e": 1.07, "guest's Bader volume, Å³": 11.2, "guest's moment, μB": 0.0, "relaxation volume, Å³": -3.7, "atoms around the guest (x y z from it, Å)": "Cu -0.94 -2.05 -1.18; Cu 2.05 0.93 1.20; Cu -0.97 -2.03 1.21; Cu 2.06 0.94 -1.20; Al -1.91 1.91 0.00; Al 1.10 -1.10 -2.38; Al 1.06 -1.11 2.41; Al 0.01 1.89 -2.40; Al -1.90 -0.01 -2.40; Al -1.90 0.02 2.40; Al 0.01 1.92 2.41; Al 1.11 3.00 0.01; Al -3.00 -1.09 0.00; Al 3.00 -1.12 0.00; Al 1.06 -3.05 0.09"}, "the highest saddle, in r²SCAN": {"on a hop in which": "the guest moves 2.59 Å", "guest's nearest atoms' distances, Å": {"Cu": [2.33, 2.33], "Al": [2.77, 2.77, 2.79, 2.79]}, "guest's Bader charge, e": 1.26, "guest's Bader volume, Å³": 12.5, "guest's moment, μB": 0.0, "relaxation volume, Å³": -1.0, "atoms around the guest (x y z from it, Å)": "Cu 1.65 1.64 0.00; Cu -1.64 -1.65 0.00; Al -2.45 0.51 1.20; Al -0.51 2.45 1.20; Al 2.46 -0.53 -1.20; Al 0.53 -2.46 -1.20; Cu -1.50 -1.53 2.37; Cu 1.53 1.50 2.37; Cu -1.52 -1.51 -2.37; Cu 1.51 1.52 -2.37"}, "path": {"about": "Energies here are r²SCAN's with the quicker settings, over form A, which is the lowest with the final ones. These hops can be repeated without end, and each round advances the guest by 2.4 Å along [0 0 1] on average.", "forms": {"A": {"energy, eV": 0.0, "form": "The guest is on a site of Al, 0.02 Å from its centre. Empty site: Al (4.8 Å from the guest)."}, "B": {"energy, eV": 0.01, "form": "The guest is on a site of Al, 0.02 Å from its centre. Empty site: Al (5.5 Å from the guest)."}, "C": {"energy, eV": 0.01, "form": "The guest is on a site of Al, 0.04 Å from its centre. Empty site: Al (4.9 Å from the guest)."}, "D": {"energy, eV": 0.01, "form": "The guest is on a site of Al, 0.0 Å from its centre. Empty site: Al (2.7 Å from the guest)."}, "E": {"energy, eV": 0.01, "form": "The guest is on a site of Al, 0.04 Å from its centre. Empty site: Al (4.8 Å from the guest)."}, "F": {"energy, eV": 0.01, "form": "The guest is on a site of Al, 0.13 Å from its centre. Empty site: Al (2.7 Å from the guest)."}}, "hops": [{"from": "B", "to": "C", "in which": "an atom of Al moves 2.58 Å", "top, eV": 0.57}, {"from": "C", "to": "D", "in which": "an atom of Al moves 2.58 Å", "top, eV": 0.57}, {"from": "D", "to": "C", "in which": "an atom of Al moves 2.58 Å", "top, eV": 0.57}, {"from": "C", "to": "B", "in which": "an atom of Al moves 2.58 Å", "top, eV": 0.57}, {"from": "B", "to": "E", "in which": "an atom of Al moves 2.72 Å", "top, eV": 0.56}, {"from": "E", "to": "F", "in which": "an atom of Al moves 2.58 Å", "top, eV": 0.57}, {"from": "F", "to": "F", "in which": "the guest moves 2.59 Å", "top, eV": 0.57}, {"from": "F", "to": "E", "in which": "an atom of Al moves 2.58 Å", "top, eV": 0.57}, {"from": "E", "to": "B", "in which": "an atom of Al moves 2.72 Å", "top, eV": 0.56}]}, "run_times": ["r²SCAN relaxation of the perfect supercell, in our DFT code (96 atoms): 31 s on 16 vCPUs (AMD EPYC).", "r²SCAN single points at the full cutoff, on the fine mesh with a search for lower electronic states, and on the coarse mesh, in our DFT code, 9 runs (95 to 96 atoms): 375 to 427 s each on 16 vCPUs (AMD EPYC).", "single points in PBEsol, RPBE, optB86b-vdW, in our DFT code, 3 runs (95 to 96 atoms): 53 to 462 s each on 8 vCPUs (AMD EPYC).", "relaxations of a reference crystal or molecule in each functional, in our DFT code, 6 runs (1 to 6 atoms): 5 to 119 s each on 8 vCPUs (AMD EPYC).", "a search for forms and paths with the learned potential PET-MAD-S 1.6, which only proposes structures (95 atoms): 451 s on 8 vCPUs (Intel Xeon).", "a stretch of the search for the lowest path, which is many r²SCAN relaxations and elastic bands, in our DFT code (95 atoms): 1,212 s on 16 vCPUs (AMD EPYC).", "a search for single sites' forms with the learned potential PET-MAD-S 1.6, which only proposes structures (95 atoms): 171 s on 4 vCPUs (Intel Xeon).", "r²SCAN relaxations of one site, in our DFT code (95 atoms): 47 s on 8 vCPUs (AMD EPYC)."]}